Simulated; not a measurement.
{"material": "amorphous Ba₀.₈La₀.₂O₁.₁ on Si", "family": "amorphous insulators on silicon, germanium and other cubic channels", "design": {"channel": "Si", "host": "Ba", "guest": "La", "share": 0.2, "nitrogen": 0}, "what": "band alignment of amorphous Ba₀.₈La₀.₂O₁.₁ and Si(001), as the mean of 10 stacks", "method": "A stack is periodic, with two abrupt interfaces on Si(001), and has no native oxide, interlayer or hydrogen. No fixed charge is added. The insulator has just enough extra anions to take the electrons of the faces' cut bonds. The insulator was melted and quenched between the faces by the learned potential PET-MAD, with every mass set to 25 u, under restraints that keep the channel whole, its back bonds free of anions, the anions apart and the film unpolarised. Then r²SCAN relaxed it for up to about eight steps at one k-point, with the channel's inner planes held, and lined up the two sides by the potentials at their atoms. The insulator's edges are medians over 5 cells of the glass alone, which PET-MAD quenched and r²SCAN relaxed. They are from PBE0 with 1/ε∞ of exact exchange, in one snapshot of PET-MAD's zero-point and 300 K vibrations. The channel's edges are HSE06's at r²SCAN's lattice, with the valence edge raised as spin–orbit coupling raises r²SCAN's. The code is our DFT code, but for the channel's lattice and spin–orbit shift and the glass's ε∞, which are VASP's. VASP is version 6.6.1, in our patched build r9 for the channel, and our patched build r10 for the permittivity. Stacks and cells of the glass are tested by their structures, with limits of our own, and those that fail are left out of the means. A stack fails if no chain of bonds leads through its insulator, if it holds a molecule of N₂, or if it partly crystallised. A cell of the glass fails for either of the last two reasons, and also counts as partly crystallised if neighbouring cations' bond-order vectors q₆ overlap by over 0.5 on average. One with a bond between two anions is also run in r²SCAN on 2×2×2 k-points, and fails unless it has a gap of at least 0.5 eV there. Any that fail several tests are counted under only one. The method's own check against measurements was made without these tests. In 1 of the 5 cells of the glass that count, the relaxation stopped with a force of over 0.1 eV/Å left. The largest is 0.22 eV/Å. PET-MAD gives forces in two ways, as the gradient of its energy and by a quicker direct prediction, which needn't agree with it. The glass alone was quenched with the gradient. The stacks, and the glasses in the method's own check against measurements, were quenched with the direct forces. On average, the middles of the stacks' films are 82% as dense as the glass. In 1 of the 10 stacks that count, the potential bends inside the channel as if that had lost electrons to the film. The optical permittivity is from r²SCAN in VASP.", "check_against_measurements": {"summary": "This method failed its check, against internal photoemission from one group on 12 channels and photoemission from seven groups on silicon. Between channels, a change in the insulator's conduction edge over the channel's valence edge was 0.68 eV off (root mean square), where 0.5 was allowed and predicting no change gives 0.70. A change of insulator was 0.69 eV off for electrons, against 0.64, and 0.87 for holes, against 0.92. Without silica, both were about twice as far off as predicting no change. Against internal photoemission, the conduction edges of insulators other than silica lay 0.5 eV too low on silicon, on average, and 0.5 eV too high on germanium. Barriers for holes were 0.7 eV too high on average, and Al₂O₃'s and HfO₂'s on silicon 0.9 to 2.3 eV too high. Nine of the alloy channels weren't compared, SiGe among them. The channel's gap, which the barrier for electrons subtracts, is unchecked, as are the density, the permittivity and the bonds.", "properties": {}}, "caveats": ["The potential feels no long-range field, and it sets where the ions near the interface end up, and so the interface's dipole. Melting eight pairs again in r²SCAN moved their mean barriers by up to 0.7 eV, and the standard errors leave that out.", "A stack has a gap if r²SCAN gives it over 0.3 eV at its one k-point. The others are averaged in, and the mean is unsound if they are the majority.", "By our own rule, a cell is partly crystallised if its cations' strongest Bragg peak is over half a perfect crystal's. Glassy ones have 0.15 to 0.4 of it, and some lie between.", "The hybrid's gaps of these glasses can miss those of real films by about 2 eV either way. Silica's is 9.9 eV against a measured 8.9 (Afanas'ev and Stesmans, 2000)."], "percent_of_stacks_with_a_gap": 60.0, "channel_gap_ev": 1.117, "values": {"electron_barrier_ev": 1.296, "hole_barrier_ev": 1.974, "insulator_gap_ev": 4.388, "density_g_cm3": 5.394, "optical_permittivity": 3.766}, "standard_errors_of_sampling": {"electron_barrier_ev": 0.217, "hole_barrier_ev": 0.133, "insulator_gap_ev": 0.136, "density_g_cm3": 0.102, "optical_permittivity": 0.04}, "standard_deviation_between_stacks_ev": 0.399, "with_the_glass_edges_from": {"r2scan": {"electron_barrier_ev": 0.717, "hole_barrier_ev": 0.983}, "hse06": {"electron_barrier_ev": 0.93, "hole_barrier_ev": 1.661}, "dielectric_dependent_pbe0_at_rest": {"electron_barrier_ev": 1.308, "hole_barrier_ev": 2.14}}, "tests_of_the_structures": {"stacks": {"calculated": 10, "passed": 10}, "cells_of_the_glass": {"calculated": 6, "passed": 5, "partly_crystallised": 1}}, "definitions": "The barrier for holes is the channel's valence edge less the insulator's, and that for electrons is the insulator's conduction edge less the channel's. By our own rule, the glass's valence edge passes over one filled level for every 20 anions, which in oxides usually puts it 0.2 to 0.7 eV under the highest, and with nitrogen can put it further. Its conduction edge passes over up to as many empty levels that are spread over fewer than ten atoms.", "run_times": ["r²SCAN and HSE06 on the channel's crystal in our DFT code (8 atoms): 26 s on 16 vCPUs (Intel Xeon).", "melt and quench of the insulator on the channel with PET-MAD, 10 runs (209 atoms): 511 to 1,173 s each on 16 vCPUs (AMD EPYC, Intel Xeon).", "r²SCAN relaxation of the stack in our DFT code, 10 runs (209 atoms): 166 to 552 s each on 16 vCPUs (AMD EPYC, Intel Xeon).", "melt, quench and vibrations of the glass with PET-MAD, on its energy's gradient, 6 runs (84 atoms): 1,985 to 2,162 s each on 4 vCPUs (AMD EPYC).", "r²SCAN relaxation of the glass in our DFT code, 6 runs (84 atoms): 263 to 929 s each on 16 vCPUs (AMD EPYC, Intel Xeon).", "levels of the glass in our DFT code, once with HSE06 and twice with dielectric-dependent PBE0, 6 runs (84 atoms): 376 to 564 s each on 16 vCPUs (Intel Xeon)."]}